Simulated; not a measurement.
{"material": "amorphous SiO₂/largely crystalline HfO₂ with an oxide layer of 50% Dy and 50% Mg", "family": "dipole layers between amorphous silica and largely crystalline hafnia", "design": {"dopant": "Mg", "codopant": "Dy", "share": 50}, "added_cations_1e14_per_cm2": {"Dy": 3.63, "Mg": 3.63}, "method": "Learned potentials made this structure. NEP89 quenched the two films, and PET-MAD relaxed them, and then, with every mass set to 25 u, melted the middle of the stack at 5000 K, held it at 3200 K for 4.5 ps, cooled it to 1400 K in 9 ps and then to 100 K, and relaxed it. r²SCAN in our DFT code at 500 eV (PAW, Γ point, dipole correction) then relaxed it for up to 12 steps, towards 0.12 eV/Å. Atoms tagged 0 stayed where the potentials put them, and those tagged 2 moved as one body. The undoped stacks' and crystalline oxides' values were calculated beforehand in our DFT code, with the same PAW files. A threshold shift is the vacuum step of a blank, which is the same stack with a layer of HfO₂, less this stack's. The learned potential is poor for open 4f shells, so it melted Y in place of Dy, and only the DFT relaxation tells the two apart. There Dy is trivalent, with its 4f electrons held in the core, so their levels are left out of the gap.", "check_against_measurements": "This method missed its check: for six elements, differences between mean shifts were 0.32 V off, where 0.25 was allowed and predicting no change gives 0.44. That supports a large change's direction, and not its size. The other quantities are unchecked. Measured with Dy alone, in other stacks: about −0.25 V from a 1 nm cap, of which an unknown share reached the interface (Van Elshocht et al., Journal of Vacuum Science and Technology B 27, 209, 2009).", "limits": "There is no silicon channel, gate metal or fixed charge, and the layer was put at the interface by hand. The potentials have no explicit long-range electrostatics. PET-MAD's energies favour large dipoles more than r²SCAN's do, so it probably exaggerates differences between layers. The slab's free faces can set its gap. The melt's height is fixed by an assumed volume for each oxide, which the added thickness mostly repeats.", "note": "This is one small glass. Its step scatters from glass to glass by 0.6 to 1.2 V, depending on the layer, so only the mean of many is a prediction. A state's shares are as our DFT code divides it among the atoms, and another division would give other shares.", "caution": "Some of these results are doubtful; see the notes after them.", "zero_of_the_shifts": "The blank only adds HfO₂ to HfO₂, which should shift nothing, yet its vacuum step lies 0.26 ± 0.05 V from that of the stack with no layer, for an unknown cause. So the zero of these shifts is unsure by about that much, and those from the blank were mostly more negative than the measured ones.", "threshold_shift_of_all_cells_V": {"mean": -0.388, "standard_error": 0.078, "cells": 128, "mean_from_the_stack_with_no_layer": -0.124}, "r2SCAN": {"vacuum_step_hafnia_less_silica_eV": -0.541, "slab_gap_eV": 3.559, "highest_filled_state_shares": {"O": 0.95, "Si": 0.0, "Hf": 0.05, "Dy": 0.0, "Mg": 0.0}, "lowest_empty_state_shares": {"O": 0.43, "Si": 0.0, "Hf": 0.56, "Dy": 0.0, "Mg": 0.0}, "threshold_shift_V": -0.749, "largest_force_left_eV_per_angstrom": 0.076, "dopants": {"Dy": {"effective_coordination_number": 5.44, "oxygen_bond_angstrom": 2.259, "share_of_its_oxygens_on_Si": 0.52, "share_of_its_oxygens_on_Hf": 0.52}, "Mg": {"effective_coordination_number": 4.05, "oxygen_bond_angstrom": 2.01, "share_of_its_oxygens_on_Si": 0.53, "share_of_its_oxygens_on_Hf": 0.53}}, "Si_O_Si_bridges": 41, "oxygens_on_one_Si": 14, "O_O_bonds": 0}, "structure_from_the_learned_potentials": {"cell_angstrom": [10.5, 10.5, 29.0], "elements": "O Si O Si O O O Si Si Si Si O O O O O O O Si O O O O O O O O Si Si O O O Si Si Si Si O O O O O Si O Si Si O O Si O O O Si Si Si O O Si O O O O O O O O O O Si Si O O Si O O O Hf Hf O O O O Hf Hf O O Hf O O O Hf Hf O Hf O O O O O O Hf Hf Hf O Hf Hf O O O O O O O O O Hf Hf Hf O O O O Hf Hf O O O Hf O O Hf O Hf Hf O Hf O O O O Hf O O O O Dy O O O Dy Mg O O O Dy Mg Mg Mg O O Dy O O", "tags": "000111001000100001110011001000101100001100001110000111111100111110111110122111221122221221111121112222111211111111122221222222111121212122122222111111111111111111", "positions_angstrom": [[5.39, 8.342, 5.979], [2.246, 3.444, 6.062], [2.34, 6.485, 8.047], [3.761, 7.735, 11.133], [9.144, 5.22, 10.778], [8.215, 5.331, 13.236], [1.194, 2.421, 5.345], [0.856, 8.887, 6.561], [7.844, 4.463, 10.196], [4.861, 2.137, 6.677], [2.404, 6.354, 6.418], [0.125, 1.775, 7.67], [9.389, 9.713, 10.79], [1.341, 10.381, 6.124], [5.27, 7.155, 8.294], [6.27, 3.005, 6.689], [5.158, 4.375, 8.537], [3.257, 3.79, 10.205], [1.411, 1.62, 11.516], [6.66, 1.912, 12.651], [3.773, 2.955, 5.77], [7.704, 4.504, 8.573], [8.951, 0.697, 13.056], [3.869, 6.138, 11.142], [3.962, 6.274, 6.049], [1.108, 8.76, 8.158], [2.398, 8.071, 10.318], [6.443, 4.4, 7.542], [5.823, 9.786, 6.592], [7.312, 9.922, 6.003], [7.184, 0.444, 10.326], [1.628, 7.661, 5.823], [5.724, 3.535, 18.689], [6.809, 1.835, 11.034], [0.986, 2.712, 8.65], [5.941, 8.342, 9.15], [6.418, 5.698, 6.55], [5.719, 9.681, 8.221], [2.859, 1.573, 12.206], [9.907, 8.726, 13.272], [4.353, 1.982, 8.228], [0.433, 1.247, 6.167], [5.031, 0.62, 6.119], [8.786, 10.09, 6.556], [9.87, 10.044, 12.336], [5.044, 8.453, 10.471], [3.876, 8.311, 12.676], [1.553, 7.498, 9.06], [9.752, 8.802, 6.293], [9.444, 0.815, 5.704], [1.853, 4.984, 5.727], [2.9, 4.852, 11.428], [0.138, 5.258, 10.167], [5.285, 8.094, 13.5], [0.898, 0.119, 12.099], [0.381, 2.713, 12.097], [6.694, 5.472, 12.693], [5.421, 2.472, 10.51], [0.121, 3.906, 9.297], [8.699, 10.322, 8.172], [7.507, 8.397, 9.54], [6.619, 5.034, 11.097], [6.245, 2.071, 18.221], [0.207, 6.693, 9.434], [1.46, 1.739, 9.876], [2.088, 3.343, 7.661], [1.351, 5.3, 11.208], [8.247, 9.867, 9.672], [4.474, 3.154, 9.363], [8.035, 2.9, 10.709], [5.777, 4.623, 13.705], [5.295, 6.881, 6.692], [0.813, 9.155, 17.899], [7.816, 0.48, 23.651], [7.488, 9.23, 21.838], [2.979, 3.311, 17.144], [6.506, 8.792, 16.027], [1.926, 8.09, 15.601], [10.256, 0.485, 23.6], [4.959, 9.236, 21.641], [9.317, 0.239, 16.517], [10.018, 4.908, 16.405], [1.125, 3.98, 22.126], [2.565, 3.978, 23.653], [5.006, 7.484, 23.6], [8.961, 5.73, 23.226], [4.371, 3.281, 15.726], [7.816, 3.98, 23.655], [2.238, 2.23, 21.838], [10.304, 2.064, 19.476], [7.118, 6.13, 18.756], [0.504, 3.949, 19.891], [7.766, 0.863, 17.721], [3.381, 1.239, 17.143], [2.566, 0.479, 23.652], [8.227, 8.322, 15.418], [6.45, 9.681, 18.07], [3.919, 0.162, 19.673], [7.488, 2.231, 21.839], [3.71, 5.729, 23.227], [3.711, 9.228, 23.226], [6.375, 3.981, 22.128], [9.399, 3.213, 15.182], [10.315, 5.87, 19.501], [10.08, 9.088, 19.537], [2.238, 9.23, 21.838], [4.109, 3.549, 18.759], [6.128, 7.443, 19.981], [8.866, 7.446, 19.336], [1.183, 1.788, 17.993], [0.963, 0.354, 20.002], [9.155, 2.452, 17.876], [3.335, 5.552, 16.847], [6.523, 4.274, 19.912], [2.421, 0.07, 18.437], [1.124, 0.48, 22.127], [8.962, 2.23, 23.228], [10.256, 3.985, 23.597], [10.21, 2.237, 21.642], [0.92, 7.507, 20.024], [7.816, 7.48, 23.652], [1.126, 7.48, 22.124], [8.961, 9.23, 23.227], [2.565, 7.478, 23.651], [10.21, 9.239, 21.641], [10.209, 5.739, 21.641], [5.049, 9.071, 19.378], [6.387, 7.089, 17.188], [5.04, 7.556, 15.024], [2.317, 7.23, 17.214], [2.238, 5.728, 21.838], [0.048, 1.805, 16.174], [6.375, 7.48, 22.126], [1.146, 3.683, 16.309], [6.375, 0.479, 22.126], [6.283, 7.048, 12.736], [7.488, 5.729, 21.84], [10.257, 7.485, 23.597], [0.787, 6.014, 17.74], [3.711, 2.229, 23.228], [4.96, 2.236, 21.644], [5.006, 3.984, 23.599], [5.006, 0.481, 23.599], [4.959, 5.738, 21.643], [4.459, 2.701, 13.313], [4.26, 0.858, 14.371], [6.199, 9.347, 13.852], [8.888, 0.296, 19.375], [10.453, 9.01, 15.557], [8.881, 7.105, 13.879], [3.531, 8.588, 18.18], [10.046, 6.393, 15.255], [6.741, 0.473, 15.888], [9.071, 3.077, 13.009], [4.965, 1.345, 16.083], [7.155, 0.464, 13.904], [2.532, 0.275, 13.741], [6.229, 4.612, 17.542], [3.12, 4.313, 12.879], [5.211, 5.422, 15.794], [8.883, 5.22, 18.117], [1.036, 0.517, 15.05]]}, "structure_after_r2SCAN": {"cell_angstrom": [10.5, 10.5, 29.0], "elements": "O Si O Si O O O Si Si Si Si O O O O O O O Si O O O O O O O O Si Si O O O Si Si Si Si O O O O O Si O Si Si O O Si O O O Si Si Si O O Si O O O O O O O O O O Si Si O O Si O O O Hf Hf O O O O Hf Hf O O Hf O O O Hf Hf O Hf O O O O O O Hf Hf Hf O Hf Hf O O O O O O O O O Hf Hf Hf O O O O Hf Hf O O O Hf O O Hf O Hf Hf O Hf O O O O Hf O O O O Dy O O O Dy Mg O O O Dy Mg Mg Mg O O Dy O O", "tags": "000111001000100001110011001000101100001100001110000111111100111110111110122111221122221221111121112222111211111111122221222222111121212122122222111111111111111111", "positions_angstrom": [[5.39, 8.342, 5.979], [2.246, 3.444, 6.062], [2.34, 6.485, 8.047], [3.766, 7.703, 11.148], [9.151, 5.197, 10.769], [8.217, 5.136, 13.174], [1.194, 2.421, 5.345], [0.856, 8.887, 6.561], [7.919, 4.358, 10.159], [4.861, 2.137, 6.677], [2.404, 6.354, 6.418], [0.125, 1.775, 7.67], [9.435, 9.529, 10.687], [1.341, 10.381, 6.124], [5.27, 7.155, 8.294], [6.27, 3.005, 6.689], [5.158, 4.375, 8.537], [3.291, 3.762, 10.22], [1.508, 1.456, 11.481], [6.839, 1.869, 12.543], [3.773, 2.955, 5.77], [7.704, 4.504, 8.573], [9.013, 0.439, 12.949], [3.806, 6.108, 11.206], [3.962, 6.274, 6.049], [1.108, 8.76, 8.158], [2.418, 8.061, 10.316], [6.443, 4.4, 7.542], [5.823, 9.786, 6.592], [7.312, 9.922, 6.003], [7.203, 0.328, 10.312], [1.628, 7.661, 5.823], [6.074, 3.023, 18.44], [6.891, 1.772, 10.929], [0.986, 2.712, 8.65], [5.941, 8.342, 9.15], [6.418, 5.698, 6.55], [5.719, 9.681, 8.221], [2.974, 1.347, 12.165], [10.13, 8.472, 13.064], [4.353, 1.982, 8.228], [0.433, 1.247, 6.167], [5.031, 0.62, 6.119], [8.786, 10.09, 6.556], [9.979, 9.84, 12.209], [5.043, 8.427, 10.472], [3.949, 8.325, 12.704], [1.553, 7.498, 9.06], [9.752, 8.802, 6.293], [9.444, 0.815, 5.704], [1.853, 4.984, 5.727], [2.898, 4.775, 11.476], [0.16, 5.238, 10.197], [5.383, 7.851, 13.45], [0.959, -0.053, 11.876], [0.489, 2.532, 12.108], [6.708, 5.256, 12.611], [5.473, 2.399, 10.467], [0.121, 3.906, 9.297], [8.699, 10.322, 8.172], [7.511, 8.326, 9.477], [6.643, 4.794, 11.038], [6.582, 1.602, 17.834], [0.233, 6.677, 9.475], [1.529, 1.738, 9.845], [2.088, 3.343, 7.661], [1.338, 5.215, 11.271], [8.271, 9.776, 9.637], [4.501, 3.139, 9.368], [8.149, 2.766, 10.527], [5.828, 4.38, 13.612], [5.295, 6.881, 6.692], [1.219, 8.624, 17.611], [8.286, -0.093, 23.357], [7.958, 8.657, 21.543], [3.27, 2.875, 16.987], [6.923, 8.37, 15.837], [2.279, 7.595, 15.354], [10.727, -0.088, 23.306], [5.43, 8.663, 21.347], [9.72, -0.208, 16.27], [10.378, 4.496, 16.092], [1.596, 3.407, 21.832], [3.035, 3.406, 23.359], [5.477, 6.911, 23.305], [9.432, 5.157, 22.932], [4.614, 2.91, 15.537], [8.286, 3.407, 23.361], [2.709, 1.657, 21.544], [10.732, 1.523, 19.205], [7.502, 5.603, 18.489], [0.958, 3.409, 19.577], [8.18, 0.391, 17.484], [3.763, 0.776, 16.871], [3.036, -0.094, 23.358], [8.644, 7.856, 15.283], [6.894, 9.194, 17.876], [4.376, -0.336, 19.393], [7.958, 1.658, 21.545], [4.181, 5.156, 22.933], [4.182, 8.655, 22.932], [6.846, 3.408, 21.833], [9.659, 2.794, 15.024], [10.702, 5.319, 19.215], [10.495, 8.541, 19.27], [2.708, 8.657, 21.544], [4.464, 3.017, 18.575], [6.542, 6.905, 19.71], [9.276, 6.916, 19.112], [1.57, 1.288, 17.696], [1.416, -0.196, 19.706], [9.526, 1.961, 17.682], [3.602, 5.101, 16.797], [6.959, 3.682, 19.64], [2.875, -0.424, 18.165], [1.595, -0.093, 21.833], [9.432, 1.657, 22.934], [10.727, 3.412, 23.302], [10.681, 1.664, 21.348], [1.364, 6.938, 19.705], [8.287, 6.907, 23.358], [1.596, 6.907, 21.83], [9.432, 8.657, 22.933], [3.036, 6.905, 23.356], [10.68, 8.666, 21.346], [10.68, 5.166, 21.347], [5.465, 8.541, 19.119], [6.767, 6.618, 16.946], [5.218, 7.294, 14.968], [2.587, 6.841, 17.033], [2.708, 5.156, 21.544], [0.413, 1.372, 15.904], [6.846, 6.907, 21.832], [1.479, 3.226, 16.044], [6.845, -0.094, 21.832], [6.106, 6.75, 12.519], [7.959, 5.156, 21.546], [10.727, 6.912, 23.303], [1.075, 5.565, 17.43], [4.181, 1.656, 22.934], [5.431, 1.663, 21.35], [5.476, 3.411, 23.305], [5.477, -0.092, 23.304], [5.43, 5.166, 21.348], [4.584, 2.546, 13.215], [4.858, 0.55, 14.086], [6.564, 8.896, 13.7], [9.324, -0.25, 19.108], [10.851, 8.612, 15.276], [9.196, 6.771, 13.664], [3.936, 8.136, 17.906], [10.433, 5.904, 14.855], [7.113, 0.021, 15.698], [9.121, 2.774, 12.949], [5.402, 1.027, 15.944], [7.027, 0.224, 13.679], [3.051, -0.122, 13.568], [6.501, 4.16, 17.321], [3.155, 4.143, 12.878], [5.426, 5.109, 15.698], [9.239, 4.711, 17.832], [1.456, 0.092, 14.799]]}, "notes_on_the_results": {"known_limit": "Where our DFT code holds a lanthanide's 4f shell in the core, it uses pslibrary's PAW files with an added f projector. That projector was set by agreement with VASP, so a repeat in VASP isn't wholly independent. "}, "run_times": ["melt and quench of 2 cells with the learned potential PET-MAD, 64 runs (162 atoms): 2,444 to 7,464 s each on 4 vCPUs (AMD EPYC, Intel Xeon).", "r²SCAN relaxation in our DFT code, 128 runs (162 atoms): 111 to 1,557 s each on 16 vCPUs (AMD EPYC, Intel Xeon).", "HSE06 single point in our DFT code, 4 runs (162 atoms): 434 to 1,188 s each on 16 vCPUs (AMD EPYC, Intel Xeon)."]}